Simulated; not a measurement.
{"material": "amorphous Si₂₉Sb₉Sn₈Te₅₄", "family": "selector and phase-change alloys", "design": {"base": "Te", "second": "Si", "second_percent": 29, "third": "Sn", "third_percent": 8, "fourth": "Sb", "fourth_percent": 9}, "nominal_atomic_percent": {"Sb": 9.0, "Si": 29.0, "Sn": 8.0, "Te": 54.0}, "method": "One cell of this glass, which learned potentials quenched from the melt and DFT then relaxed. One cell's values scatter about the glass's. The melts were cooled under a load, which was chosen to bring six trial glasses near their measured densities. So fast a quench leaves more disorder than a real glass has, and the composition may really crystallise or unmix. The cells were relaxed in r²SCAN+rVV10 at one k-point, without spin, first by VASP and then more tightly by our DFT code, which moved this cell's atoms by up to 0.38 Å. The density, the neighbours, the spectrum and HSE06's levels are our DFT code's, of the cells as it left them. The moduli, the formation energy and any dielectric constant are VASP's, of the cells as VASP had left them. A cell counts as relaxed if no force is over 0.15 eV/Å. A learned potential proposes how the ions follow a strain or a field, and directions in which it slides are pinned. That can leave one cell's modulus a fifth too high. The moduli are Voigt's averages, an upper bound. Neighbours are counted within 0.4 Å of the sum of their covalent radii but not across four-membered rings, and their means are over the atoms. The mean bond length averages each kind of bond's median. The formation energy is from the elements' crystals and molecules, whose runs had their own cutoff and k-meshes, with no correction. The electrons' responses are plain r²SCAN's. The spectrum is our DFT code's, of independent electrons on a 2×2×2 mesh, with the empty bands raised by HSE06's shift. Tauc's line is fitted where α is 100,000 to 400,000 per cm. The index is at 1550 nm, from that spectrum alone. The index leaves out the defects' absorption, below the Tauc gap or under 0.25 eV in r²SCAN. From that cut up to the foot of the range of Tauc's fit, or to 0.2 eV above the cut if that is higher, ε₂ is capped by a curve of Tauc's form, (1 − cut/E)², which is scaled to meet the spectrum there, so that ε₂ falls to zero with no step. That shape is a choice. The cut, and the share of ε₂ that the cap keeps, are the whole glass's. A nearly gapless cell's index can be a fifth from the others'. In plain r²SCAN this cell's gap is 0.26 eV at Γ, but 0.20 eV on the spectrum's mesh, so a gap at Γ overstates its band gap.", "check_against_measurements": {"summary": "Against measurements on chalcogenide films and glasses, this method's mean error, and its root-mean-square error in a change, were: density 3% low and 4% (32 cases, and 1 with no value); Young's modulus 14% low and 20% (32 cases); index 7% high and 11% (18 cases); dielectric constant κ 4% high and 24% (8 cases, and 2 with no value); Tauc gap 22% low and 29% (27 cases). Over amorphous materials of all sorts, they were 1% high and 2% for 50 bond lengths, and 1% high and 13% for 53 coordination numbers. Between like materials the Tauc gap did no better than predicting no change. There were too few cases to judge dielectric constant κ. No formation energy or thermal conductivity was compared. The check didn't have the cap on the spectrum, or our DFT code's relaxation, spectra and levels, so the errors with those are untested.", "properties": {"density": {"bar": "met", "least_change_taken_as_resolved": "10%"}, "Young's modulus": {"bar": "missed, with an error in a change of 20%, against a bar of 13% and 44% for predicting no change", "least_change_taken_as_resolved": "22%"}, "refractive index": {"bar": "missed, with an error in a change of 11%, against a bar of 3.5% and 22% for predicting no change", "least_change_taken_as_resolved": "13%"}, "mean bond length": {"bar": "missed, with an error in a change of 2.7% among films, against a bar of 2% and 22% for predicting no change", "least_change_taken_as_resolved": "4%"}, "mean coordination number": {"bar": "missed, with an error in a change of 13% (15% among films), against a bar of 10% and 69% for predicting no change", "least_change_taken_as_resolved": "17%"}}, "failed": {"Tauc gap, between like materials": "an error in a change of 29%, against a bar of 9% and 24% for predicting no change"}}, "atoms_in_the_cell": {"Sb": 8, "Si": 28, "Sn": 8, "Te": 52}, "density_g_per_cm3": 4.756, "youngs_modulus_gpa": null, "mean_coordination": 2.833, "mean_bond_length_angstrom": 2.639, "formation_energy_ev_per_atom": 0.001, "refractive_index": 3.376, "tauc_gap_ev": 1.07, "bulk_modulus_gpa": null, "shear_modulus_gpa": null, "hse06_gap_between_levels_at_gamma_ev": 0.422, "failures": ["It gave no response to a field. As VASP had left it, its gap in r²SCAN is under 0.25 eV, which is too narrow for a finite field."], "structure_from_the_learned_potential": {"cubic_cell_side_angstrom": 14.75, "positions_angstrom": {"Sb": [[0.194, 1.148, 2.579], [8.446, 3.826, 10.337], [7.677, 11.629, 3.203], [11.859, 8.915, 3.27], [13.334, 4.975, 2.558], [7.564, 0.016, 10.038], [13.665, 13.75, 0.938], [2.053, 1.835, 0.145]], "Si": [[6.481, 2.486, 13.528], [14.747, 1.137, 10.301], [2.084, 11.604, 1.303], [7.09, 2.232, 8.736], [8.432, 12.855, 6.758], [11.261, 10.832, 7.745], [5.446, 10.498, 2.592], [6.099, 7.241, 10.074], [6.898, 4.527, 12.452], [6.141, 12.605, 9.636], [8.848, 5.596, 8.441], [12.002, 7.515, 10.392], [9.454, 13.972, 8.496], [14.498, 3.276, 9.473], [12.71, 5.403, 11.014], [7.41, 4.139, 1.888], [14.622, 9.872, 5.852], [2.712, 9.438, 0.695], [2.047, 4.216, 1.243], [5.57, 3.211, 0.809], [8.176, 1.855, 6.656], [9.854, 7.464, 9.419], [0.159, 1.247, 6.351], [14.607, 11.643, 2.101], [8.383, 3.63, 5.068], [3.292, 8.319, 4.839], [9.858, 12.666, 0.844], [13.498, 9.969, 7.941]], "Sn": [[7.807, 13.92, 12.975], [14.291, 10.795, 12.537], [2.984, 0.77, 8.429], [10.655, 2.05, 11.522], [2.087, 8.004, 8.588], [3.866, 11.105, 12.276], [14.158, 3.041, 13.58], [3.909, 2.517, 4.622]], "Te": [[11.587, 4.458, 13.055], [6.916, 11.406, 11.715], [11.315, 13.806, 2.515], [7.985, 5.693, 14.584], [3.651, 12.154, 3.218], [4.224, 5.36, 0.684], [0.346, 10.91, 9.651], [2.351, 10.137, 6.444], [9.252, 2.706, 2.87], [2.299, 1.487, 11.148], [1.622, 4.128, 3.709], [2.065, 0.154, 5.074], [4.819, 3.027, 8.248], [4.838, 5.739, 11.656], [5.716, 8.754, 4.397], [10.598, 12.84, 13.267], [1.075, 3.429, 7.338], [11.019, 6.549, 1.981], [13.427, 9.678, 1.045], [6.465, 5.016, 4.116], [5.164, 0.598, 12.658], [14.223, 14.458, 8.26], [10.56, 12.031, 5.597], [4.331, 1.287, 1.895], [8.88, 1.795, 14.087], [8.234, 7.888, 11.305], [13.932, 7.662, 4.856], [0.211, 5.771, 0.351], [9.277, 10.217, 1.375], [1.757, 8.757, 13.204], [12.643, 2.497, 1.316], [11.923, 9.072, 12.295], [10.891, 12.337, 9.741], [5.204, 9.52, 0.262], [7.047, 14.61, 5.544], [6.781, 11.183, 7.636], [13.324, 7.472, 8.244], [13.021, 1.574, 4.798], [3.664, 12.782, 9.644], [14.037, 11.946, 4.561], [10.085, 5.065, 6.255], [3.148, 6.337, 6.303], [10.536, 1.174, 7.334], [4.586, 9.201, 9.715], [6.603, 6.458, 7.718], [9.734, 8.887, 7.339], [13.308, 0.407, 12.171], [12.063, 3.847, 9.132], [0.503, 5.079, 11.089], [7.568, 13.743, 1.31], [1.997, 7.976, 2.66], [2.127, 13.086, 14.073]]}}, "structure_relaxed_by_dft": {"cubic_cell_side_angstrom": 14.832, "positions_angstrom": {"Sb": [[0.092, 1.243, 2.522], [8.602, 3.836, 10.448], [7.757, 11.801, 3.114], [11.925, 8.989, 3.25], [13.441, 5.009, 2.46], [7.454, 0.05, 10.059], [13.769, 13.86, 0.938], [2.056, 1.792, 0.187]], "Si": [[6.528, 2.33, 13.603], [0.202, 1.125, 10.284], [2.127, 11.684, 1.422], [7.162, 2.354, 8.819], [8.238, 12.977, 6.762], [11.174, 10.971, 7.825], [5.529, 10.584, 2.7], [6.13, 7.274, 10.32], [6.948, 4.371, 12.52], [5.925, 12.75, 9.629], [8.922, 5.722, 8.612], [12.05, 7.501, 10.437], [9.324, 14.056, 8.499], [14.667, 3.223, 9.417], [12.698, 5.31, 10.831], [7.494, 3.983, 1.956], [14.593, 9.953, 5.874], [2.777, 9.523, 0.807], [2.169, 4.165, 1.26], [5.684, 3.067, 0.835], [8.212, 1.966, 6.745], [9.84, 7.595, 9.696], [0.179, 1.263, 6.293], [14.725, 11.795, 2.192], [8.386, 3.769, 5.217], [3.322, 8.441, 4.905], [9.994, 12.856, 0.807], [13.394, 10.042, 7.948]], "Sn": [[7.878, 13.876, 12.868], [14.269, 10.711, 12.679], [3.194, 0.889, 8.359], [10.873, 1.901, 11.369], [2.108, 8.099, 8.644], [3.925, 11.208, 12.495], [14.282, 3.074, 13.572], [3.872, 2.409, 4.625]], "Te": [[11.682, 4.337, 12.92], [7.067, 11.448, 11.499], [11.412, 13.994, 2.514], [8.189, 5.407, 14.66], [3.703, 12.201, 3.342], [4.403, 5.263, 0.752], [0.072, 10.962, 9.743], [2.249, 10.235, 6.502], [9.413, 2.803, 3.111], [2.484, 1.642, 11.069], [1.759, 4.199, 3.726], [1.945, 0.091, 4.894], [4.963, 3.263, 8.255], [4.904, 5.692, 11.854], [5.773, 8.931, 4.588], [10.742, 13.006, 13.287], [1.276, 3.339, 7.33], [11.192, 6.659, 1.844], [13.605, 9.789, 1.123], [6.405, 4.931, 4.07], [5.213, 0.339, 12.927], [14.653, 14.47, 8.238], [10.28, 11.926, 5.61], [4.307, 1.222, 1.912], [8.958, 1.569, 14.0], [8.264, 7.736, 11.663], [13.995, 7.726, 4.823], [0.372, 5.769, 0.327], [9.34, 10.404, 1.257], [1.89, 8.907, 13.332], [12.629, 2.599, 1.195], [12.418, 8.449, 12.694], [11.12, 12.729, 9.644], [5.289, 9.602, 0.39], [6.949, 0.063, 5.63], [6.275, 11.547, 7.424], [13.198, 7.534, 8.177], [13.079, 1.862, 4.9], [3.45, 12.806, 9.887], [13.887, 11.998, 4.589], [10.049, 5.312, 6.35], [3.173, 6.466, 6.398], [10.511, 1.02, 7.184], [4.605, 9.232, 9.958], [6.686, 6.619, 7.933], [9.367, 9.236, 7.854], [13.53, 0.43, 12.15], [12.203, 3.646, 8.967], [0.422, 5.11, 10.989], [7.659, 13.896, 1.214], [2.149, 7.924, 2.698], [2.057, 13.084, 14.2]]}}, "structure_as_vasp_had_left_it": {"cubic_cell_side_angstrom": 14.825, "positions_angstrom": {"Sb": [[0.182, 1.073, 2.502], [8.533, 3.872, 10.412], [7.737, 11.744, 3.117], [11.906, 8.924, 3.297], [13.488, 4.941, 2.564], [7.502, 0.097, 10.056], [13.743, 13.749, 0.887], [2.16, 1.748, 0.122]], "Si": [[6.576, 2.379, 13.6], [0.094, 1.206, 10.325], [2.123, 11.629, 1.387], [7.113, 2.359, 8.76], [8.306, 13.038, 6.71], [11.186, 10.993, 7.828], [5.503, 10.559, 2.663], [6.071, 7.25, 10.245], [6.939, 4.432, 12.518], [6.004, 12.787, 9.595], [8.916, 5.745, 8.564], [11.988, 7.549, 10.47], [9.366, 14.125, 8.459], [14.547, 3.294, 9.43], [12.642, 5.376, 10.95], [7.519, 4.06, 1.903], [14.603, 9.933, 5.891], [2.762, 9.466, 0.779], [2.191, 4.125, 1.244], [5.707, 3.109, 0.821], [8.212, 2.038, 6.7], [9.8, 7.617, 9.674], [0.279, 1.262, 6.355], [14.718, 11.699, 2.165], [8.427, 3.833, 5.161], [3.323, 8.409, 4.896], [9.97, 12.767, 0.786], [13.396, 10.041, 7.966]], "Sn": [[7.876, 13.885, 12.905], [14.306, 10.745, 12.685], [3.053, 0.748, 8.501], [10.736, 1.957, 11.473], [2.083, 8.012, 8.625], [3.944, 11.1, 12.433], [14.264, 3.039, 13.565], [4.04, 2.486, 4.645]], "Te": [[11.638, 4.364, 13.033], [7.006, 11.446, 11.515], [11.402, 13.902, 2.486], [8.099, 5.574, 14.635], [3.667, 12.156, 3.329], [4.385, 5.285, 0.726], [0.111, 10.951, 9.751], [2.265, 10.183, 6.529], [9.419, 2.834, 3.049], [2.359, 1.68, 11.18], [1.773, 4.104, 3.709], [2.184, 0.148, 5.117], [4.856, 3.118, 8.159], [4.85, 5.66, 11.787], [5.768, 8.915, 4.555], [10.736, 12.892, 13.28], [1.08, 3.49, 7.311], [11.182, 6.544, 1.97], [13.576, 9.689, 1.134], [6.456, 5.021, 4.026], [5.215, 0.447, 12.865], [14.667, 14.489, 8.301], [10.372, 11.979, 5.604], [4.385, 1.226, 1.907], [8.982, 1.637, 14.123], [8.179, 7.76, 11.607], [14.018, 7.696, 4.86], [0.35, 5.736, 0.393], [9.322, 10.317, 1.282], [1.841, 8.812, 13.328], [12.756, 2.492, 1.268], [12.25, 8.672, 12.653], [11.128, 12.773, 9.63], [5.271, 9.58, 0.335], [7.072, 0.112, 5.491], [6.327, 11.619, 7.37], [13.146, 7.538, 8.204], [13.183, 1.505, 4.818], [3.517, 12.848, 9.834], [13.966, 11.99, 4.583], [10.077, 5.383, 6.302], [3.174, 6.414, 6.357], [10.524, 1.153, 7.195], [4.574, 9.222, 9.821], [6.653, 6.568, 7.863], [9.365, 9.272, 7.832], [13.416, 0.442, 12.162], [12.079, 3.749, 9.084], [0.376, 5.147, 11.029], [7.646, 13.845, 1.219], [2.139, 7.894, 2.698], [2.173, 13.058, 14.178]]}}, "notes_on_the_results": {"why_null": "Values of youngs_modulus_gpa, bulk_modulus_gpa and shear_modulus_gpa that aren't known to be sound are left out."}, "run_times": ["melt and quench on a learned NEP in LAMMPS, and an anneal on PET-MAD-S 1.6, 6 runs (96 to 101 atoms): 1,202 to 1,680 s each on 4 vCPUs (AMD EPYC).", "r²SCAN+rVV10 relaxation in our DFT code, 6 runs (96 to 101 atoms): 43 to 147 s each on 8 vCPUs (AMD EPYC).", "r²SCAN optical spectrum and HSE06 levels in our DFT code, 6 runs (96 to 101 atoms): 110 to 291 s each on 16 vCPUs (AMD EPYC, Intel Xeon)."]}